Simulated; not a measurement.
{"formula": "Rh", "space_group": "Fm-3m", "property": "a first look at the mean thermal expansion and, from orthorhombic up, each axis's", "method": {"name": "quasi-harmonic phonons in a learned potential, starting from the crystal as relaxed in r²SCAN", "program": "the learned potential PET-MAD", "settings": {"potential": "PET-MAD"}, "run_in": "PET-MAD", "by_quantity": ["bulk modulus: PET-MAD, Reuss's bound at 300 K, on a structure that the potential relaxed and DFT didn't", "Grüneisen parameter, linear thermal expansion: PET-MAD, quasi-harmonic to first order, on a structure that the potential relaxed and DFT didn't, at 300 K", "heat capacity: PET-MAD, quasi-harmonic to first order, at constant pressure, on a structure that the potential relaxed and DFT didn't, at 300 K", "mean linear thermal expansion: PET-MAD, quasi-harmonic to first order, on a structure that the potential relaxed and DFT didn't"], "in_general": "The potential, not DFT, relaxes the crystal, whose phonons are calculated with it pulled and pushed. Grüneisen's relation gives the expansion, at the volume of 0 K. A potential's phonons can change erratically with strain. Which axis expands most is often wrong. The potential gives the forces and stresses. Our own scripts relax the crystal and take its compliance and force constants by finite differences, phonopy interpolates those, and the scripts sum over the modes.", "caveats": ["This first-order formula was chosen here over the full quasi-harmonic one because it matched measured expansions better, and this crystal may have been among those compared."]}, "values": {"mean_linear_thermal_expansion_at_300_K_by_a_learned_potential_in_10⁻⁶/K": 11.2, "mean_linear_thermal_expansion_from_300_to_1000_K_by_a_learned_potential_in_10⁻⁶/K": 11.7, "mean_Grüneisen_parameter_at_300_K_by_a_learned_potential": 2.8, "thermal_pressure_coefficient_at_300_K_by_a_learned_potential_in_MPa/K": 7.99, "Reuss_bulk_modulus_at_300_K_by_a_learned_potential_in_GPa": "230.7 (and 240.8 at 0 K without vibrations)", "heat_capacity_at_constant_pressure_at_300_K_by_a_learned_potential_in_J/(K·mol_of_atoms)": 24.4, "thermal_expansion_along_a_at_300_K_by_a_learned_potential_in_10⁻⁶/K": 11.2, "thermal_expansion_along_b_at_300_K_by_a_learned_potential_in_10⁻⁶/K": 11.2, "thermal_expansion_along_c_at_300_K_by_a_learned_potential_in_10⁻⁶/K": 11.2}, "structure": {"cell": {"a": 3.8}, "sites": [["Rh", "4a", 0, 0, 0]], "relaxed_in": "r²SCAN", "starting_structure": "a measured one from the Crystallography Open Database"}, "notes_on_the_results": {"notes": ["Thermal expansion, quasi-harmonic to first order, in the learned potential PET-MAD, which learned r²SCAN. The potential itself relaxed the crystal, to 13.75 Å³ per atom, and every value here is for that structure, which DFT didn't relax. The phonons are on a dense mesh, with the crystal pulled and pushed a little. It leaves out electrons, spins, defects, melting and other changes of phase, and any anharmonicity beyond the modes' shift with strain.", "At 300 K the mean linear coefficient is 11.2 × 10⁻⁶/K. The mean coefficient is 7.5 at 100 K, 10.5 at 200 K, 11.5 at 400 K, 11.6 at 500 K, 11.7 at 700 K, 11.8 at 1000 K and 11.8 at 1300 K, and averages 11.7 from 300 to 1000 K. The modes and the stiffness are kept as at 0 K, so a real crystal's coefficient usually rises further when hot.", "At 300 K the coefficient is the mean Grüneisen parameter, 2.80, times the heat capacity, 2.85 J/(K cm³), over three times the bulk modulus, 237.0 GPa by Reuss's bound, all at the volume that zero-point motion gives at 0 K. The first two multiply to the thermal pressure coefficient, by which the pressure rises at fixed volume: 7.99 MPa/K.", "The lowest third of the modes, at 122 cm⁻¹ on average, have a Grüneisen parameter of 2.28, and add 3.1 × 10⁻⁶/K to the mean coefficient. For the middle third (158 cm⁻¹) those are 2.86 and 3.8, and for the highest (202 cm⁻¹) 3.28 and 4.3.", "Zero-point motion changes the static crystal's volume by +0.42%, and warming to 300 K by a further +0.70%. That takes the bulk modulus from the static crystal's 240.8 GPa to 230.7. The heat capacity at 300 K is 23.7 J/(K·mol of atoms) at constant volume, and 24.4 at constant pressure."]}, "run_times": {"this_calculation": ["The learned potential PET-MAD, relaxation (1 atom): 14 s on 4 vCPUs (Intel Xeon).", "The learned potential PET-MAD, relaxation, and quasi-harmonic phonons in supercells (1-atom unit cell): 31 s on 4 vCPUs (AMD EPYC).", "Together these used 3.0 vCPU-minutes."]}}